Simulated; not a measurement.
{"formula": "RbCaGaTe3", "space_group": "Cmcm", "property": "electric field gradients and quadrupole couplings", "method": {"name": "r²SCAN+rVV10", "program": "dft", "known_error": "In our tests on 74 crystals, 83 quadrupole couplings of various elements lay typically 10% from the measured ones, and within 25% four times in five, though small ones can be far off."}, "notes": ["The gradients are for atoms at rest. Vzz is the tensor's principal value of largest size. A coupling is the size of eQVzz/h, for the isotope's tabulated quadrupole moment Q (Stone, IAEA, INDC(NDS)-0833, 2021). A site's number counts its element's sites in the structure's order.", "Spin–orbit coupling is left out, which can move the gradients at and beside Te. In our tests it moved some heavy elements' by next to nothing, and Bi's in Bi₂Se₃ by over half.", "The remaining notes are on the crystal's structure and ground state.", "Without spin–orbit coupling, a narrow gap in r²SCAN+rVV10 of a compound of Sb, Te, Hg or Tl can be too wide as well as too narrow.", "With spin–orbit coupling a gap in r²SCAN+rVV10 is usually too narrow, so it needn't be nearer the real one than the gap without."], "caution": "Some of these results are doubtful; see the notes after them.", "values": {"sites": {"Rb": {"Vzz_1e21_V_per_m2": -0.36, "asymmetry": 0.31, "isotope": "87Rb", "quadrupole_coupling_size_MHz": 1.15, "highest_NQR_line_MHz": 0.584}, "Ca": {"Vzz_1e21_V_per_m2": 1.24, "asymmetry": 0.35, "isotope": "43Ca", "quadrupole_coupling_size_MHz": 1.22, "highest_NQR_line_MHz": 0.258}, "Ga": {"Vzz_1e21_V_per_m2": -6.94, "asymmetry": 0.53, "Vzz_axis": "along c", "isotope": "69Ga", "quadrupole_coupling_size_MHz": 28.7, "highest_NQR_line_MHz": 15.0}, "Te1": {"Vzz_1e21_V_per_m2": -31.2, "asymmetry": 0.97}, "Te2": {"Vzz_1e21_V_per_m2": 45.4, "asymmetry": 0.13}}}, "structure": {"cell": {"a": 4.395, "b": 16.002, "c": 12.035}, "sites": [["Rb", "4c", 0, 0.2568, 0.25], ["Ca", "4a", 0, 0, 0], ["Ga", "4c", 0, 0.5471, 0.25], ["Te", "4c", 0, 0.9412, 0.25], ["Te", "8f", 0, 0.3676, 0.5679]], "relaxed_in": "r²SCAN+rVV10", "starting_structure": "a calculated one from the Open Quantum Materials Database"}, "ground_state": {"method": "r²SCAN+rVV10", "program": "dft", "energy_above_hull_meV_per_atom": 34, "magnetic_order": "none"}, "notes_on_the_results": {"notes": ["By Löwdin's projections, Ga's p orbital along the axis of Vzz holds 0.70 electrons, and the two across it 0.62 each on average. These counts move charge from anions to cations, so they compare only between sites with like neighbours, and to about 0.03 electron. In our tests an imbalance of under 0.2 electron followed the gradient poorly.", "Where the asymmetry is near 1, Vzz's sign and axis say little."]}, "run_times": {"this_property": ["r²SCAN+rVV10 single point with electric field gradients (12 atoms, 120 k-points): 49 s on 4 vCPUs (Intel Xeon).", "r²SCAN+rVV10 single point (12 atoms, 120 k-points): 53 s on 4 vCPUs (Intel Xeon).", "Together these used 6.8 vCPU-minutes."]}}